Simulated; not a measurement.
{"formula": "Sc4RhBi", "space_group": "P2_1/m", "property": "orbital make-up of the electronic states", "method": {"name": "r²SCAN, with Löwdin's projections of the states", "program": "our DFT code", "known_error": "In our tests on 61 crystals, our DFT code and VASP agreed within 0.05 eV on a centre and 1 point on a share nine times in ten, but another choice of orbitals often changes a share by 10 to 60% of itself, and typically moves a centre by 0.1 eV, or by 0.3 for an early metal's d and 0.7 for a metal's p."}, "notes": ["Our DFT code projects the states on free atoms' orbitals, made orthogonal by Löwdin's method, and our own script averages over energy, so counts and shares are approximate.", "A shell's centre is the mean energy of the middle 80% of its filled states, over all its element's atoms, and its marks are the means around their 10% and 90% points. Its count includes its share of the bonds, so a formally empty shell has one too.", "Energies are from the Fermi level, and states are counted down to −12 eV, or −17 for Sc 3d, Bi 6s and Bi 6p. A shell may have gaps between its marks, so its centre is a mean and needn't be a level. Weight in a distant band can pull a mark far out, and the centre too.", "Densities of states are of both spins, and are converged to about 5%, except beside narrow peaks and in dips. Those at the Fermi level are averaged over about 0.1 eV, so beside a steep edge they take in its tail.", "The rest of the states lies in shells that aren't named, such as most elements' outer s, or in no orbital, as between the atoms. Most metals' empty p shells aren't projected on, so their neighbours' counts and shares take in part of that weight.", "The d shell of Sc is wide enough to take in part of the neighbours' states, so its weight in the filled states and at the Fermi level can be too high.", "These states are calculated without spin–orbit coupling, which would split Bi 6p.", "The remaining notes are on the crystal's structure and ground state.", "r²SCAN can give a metal moments that are too large, or that the real one lacks, and can choose the wrong order."], "caution": "The crystal's structure or ground state is in some doubt; see the notes after the results.", "values": {"filled_shells": {"Sc 3d": {"electrons_per_atom": 1.8, "centre_eV": -1.71, "lower_mark_eV": -3.8, "upper_mark_eV": -0.2}, "Rh 4d": {"electrons_per_atom": 8.4, "centre_eV": -3.05, "lower_mark_eV": -3.7, "upper_mark_eV": -2.1}, "Bi 6s": {"electrons_per_atom": 1.7, "centre_eV": -11.62, "lower_mark_eV": -12.0, "upper_mark_eV": -9.7}, "Bi 6p": {"electrons_per_atom": 4.0, "centre_eV": -3.27, "lower_mark_eV": -4.8, "upper_mark_eV": -1.7}}, "states_at_the_fermi_level_per_eV_per_atom": 0.65, "mean_states_per_eV_per_atom_in_ranges_from_the_fermi_level": {"−1.5 to 0 eV": 0.62, "−0.3 to 0 eV": 0.77, "0 to 0.3 eV": 0.86, "0 to 1.5 eV": 1.18}, "shares_at_the_fermi_level_percent": {"Sc 3d": 76, "Rh 4d": 5, "Bi 6p": 3, "the rest": 15}, "states_at_the_fermi_level_per_eV_per_atom_of_its_element": {"Sc 3d": 0.75, "Rh 4d": 0.21, "Bi 6s": 0.015, "Bi 6p": 0.098}}, "structure": {"cell": {"a": 5.472, "b": 6.132, "c": 8.091, "beta": 99.7}, "sites": [["Sc", "2e", 0.127, 0.25, 0.0496], ["Sc", "2e", 0.815, 0.25, 0.66], ["Sc", "4f", 0.3406, 0.5057, 0.7575], ["Rh", "2e", 0.6296, 0.25, 0.968], ["Bi", "2e", 0.2335, 0.25, 0.4253]], "relaxed_in": "r²SCAN", "starting_structure": "a calculated one from the Alexandria database"}, "ground_state": {"method": "r²SCAN", "program": "our DFT code", "energy_above_hull_meV_per_atom": 77, "magnetic_order": "ferromagnetic", "kind_of_order_is_decided_in_this_method": false}, "notes_on_the_results": {"notes": ["Within 1.5 eV of the Fermi level the density of states, per eV and atom and averaged over about 0.1 eV, is highest (1.52) at +1.20 eV. Within 1.5 eV of the Fermi level it is lowest (0.38) at the lower end of that range.", "The remaining notes are on the crystal's structure and ground state.", "The magnetic order is undecided, since the lowest states are too close to rank with confidence."]}, "run_times": {"this_property": ["Our DFT code, r²SCAN single point with density of states (12 atoms, 210 k-points, 1,188-point k-mesh for the density of states, spin-polarised): 2.0 min on 16 vCPUs (AMD EPYC)."]}}